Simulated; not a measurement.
{"step": "AlH3(N(CH3)3)* → AlH3* + N(CH3)3*", "covered_by": "iPr-dad*, 2 in the cell, or 1.2 a nm²", "abbreviations": {"iPr-dad": "1,4-diisopropyl-1,4-diazabutadiene, C8H16N2"}, "face": "NiAl(110)", "about": "Part of a network of reactions for the thermal atomic layer deposition of NiAl on itself. The slab was cut from the crystal at rev-vdW-DF2's lattice (a = 2.881 Å), and is 6.2 Å thick, with its lowest 50% of atoms held and Al and Ni outermost. In rev-vdW-DF2 it had the lowest surface energy of 8 endings of 5 low-index faces that aren't polar, each in its smallest cell, at chemical potentials midway between those of the film's equilibria with its two neighbouring solids. In rev-vdW-DF2's tests of this slab with Cl, CO and an adatom, a finer k-mesh than the energies' moved an energy of adsorption by up to 0.02 eV (1.2%), a wider cell (where the site was the same) by 0.01 eV (1.1%), and more held layers by 0.04 eV (2.9%), where the percentages are of those energies' mean size.", "method": "Plane-wave PAW DFT in our DFT code. rev-vdW-DF2 made the structures and vibrations, from starts that learned potentials proposed, and r²SCAN+rVV10, optB88-vdW and RPBE are single points on those structures. optB88-vdW is close kin to rev-vdW-DF2, so their agreement shows little. RPBE has no dispersion, so it binds large fragments too weakly, to the slab and to each other. A star marks what is adsorbed. Energies are electronic, with no zero-point energy unless they say so. PET-MAD ran with D3 dispersion. The slab is Al56Ni56, with its lowest 56 atoms held, in a cell of 1.64 nm² by 25 Å, with a dipole correction. Its k-mesh is 2×2 shifted for structures and 3×3 for energies, which are extrapolated from a Gaussian smearing of 0.2 eV. Each energy had a search for lower electronic states. rev-vdW-DF2's also tested for a magnet, and the other methods have spin only where it found one. In a bond or a structure the slab's atoms are marked (s) and the layer's (l), and z is from the slab's highest atom under the layer alone. Atoms count as bonded within 1.22 times the sum of their covalent radii plus 0.1 Å, and hollows of different stacking aren't told apart. Wavenumbers are with the slab held still, so by the reduced mass the stretch of a bond to one of its atoms is too low, by up to about half where that atom is much the lighter. The layer is held still too, so the stretch of a heavy atom's bond to one of its light atoms can be several times too low. The layer's copies are spectators, and whatever the equation names is added to them. Every structure has that same count, which stay whole on the slab but are arranged anew, and its energy is taken against the layer alone, as its own search arranged it, which needn't be the lowest way. What is added can squeeze the spectators into the rest of a small cell, which can cost more than on a wide face at this coverage. Only a metal atom that is added, bare or in a complex, may bond to spectators, and not if one of its ligands is their like. Any other bond to one counts as another species, and so as another step. Whether such a layer would form, or last at a process's temperature, isn't tested here. Each reactant and product is at its lowest found, in a cell of its own with the whole layer. But AlH3(N(CH3)3)* was sought by landing the free molecule, so a lower form may lie behind a barrier. A path may pass through such a form, and the values still count from the given one.", "the_layer_alone_in_rev-vdW-DF2": {"copies_by_their_bonds": {"C to 1 Ni; N to 1 Al; N to 1 Al and 1 Ni": 2}}, "search": "The learned potential PET-MAD began 18 scans and 40 guesses with the bonds half made, tried tops in 80 further arrangements of the spectators, and refined the lowest. DFT tried 3 of its lowest paths, and a lower one may exist. Moves between sites, of the spectators too, are taken to be faster than the step.", "known_errors": ["Against 15 barriers of small molecules on Ru, Rh, Ir and NiAl, derived from measurements (three are those of functionals that match molecular beams, one of them RPBE), the mean absolute error was 0.41 eV (46% of the mean size) in rev-vdW-DF2, 0.50 (55%) in r²SCAN+rVV10, 0.35 (39%) in optB88-vdW and 0.16 (18%) in RPBE. On average rev-vdW-DF2 put the 7 from the gas 0.56 eV (77%) too low, the 5 splittings on the surface 0.29 eV (31%) too low and the 3 recombinations 0.28 eV (22%) too high. In rev-vdW-DF2, 29 differences between them of over 0.2 eV (0.87 on average) were 58% off, and 86% had the right sign. So rev-vdW-DF2 missed our pass mark (0.2 eV and 25%, with differences under 50% off and 85% right in sign). RPBE met it. Trends between faces are barely tested. No measured case had a halogen, a precursor or a large ligand, or was on Mo or a silicide.", "In all 26 whole reactions that were checked against tabulated enthalpies (of metal halides, carbonyls and RuO₄), all four methods put the way from the gaseous precursor to the film too far uphill, by a mean 1.6 to 1.9 eV a molecule (47% to 57% of the mean size). Their spread doesn't show this error, and how it's shared among the steps is unknown.", "That check is of clean faces. Among spectators only two values were checked, water's binding among O on Ru and CO's barrier to burning among O on Rh (with 0.44 of a layer, against the measured 0.5), and the mean absolute error was 0.18 eV (20% of the mean size) in rev-vdW-DF2, 0.33 (37%) in r²SCAN+rVV10, 0.18 (21%) in optB88-vdW and 0.27 (30%) in RPBE. These are too few for a pass.", "A lower arrangement may exist. A fragment that is no step's reactant has seldom had such a start.", "It found one for 1 of the 2 that had none.", "In 14 random cases with no spin in the narrower cells, VASP's r²SCAN+rVV10 gave the saddles' heights over their two ends within 0.008 eV of this program's on average (1.0% of their mean size), and 0.04 eV at worst."], "outcome": "The top is a saddle that was converged on DFT's forces, with a negative curvature along its mode. DFT relaxations from its two sides gave the structures before and after it. Those could stop at 0.05 eV/Å, so either may be a shelf and no true minimum.", "top_above_the_reactants_eV": {"covered": {"r²SCAN+rVV10": 0.98, "optB88-vdW": 1.01, "RPBE": 0.76}}, "top_above_the_free_molecule_eV": {"covered": {"r²SCAN+rVV10": -1.27, "optB88-vdW": -0.71, "RPBE": 0.64, "signs": "differ, but only by RPBE's"}}, "entrance": "PET-MAD pressed the molecule through the layer onto the slab and lifted it off in several ways, and DFT relaxed only the highest point of the lowest one or two, with the height of its centre held and springs that keep its bonds from stretching far, which can raise it. A point whose layer then moved by over 0.8 Å is passed over, so the easiest way in may be lower. It lay 5.8 Å from the slab, and at -0.24 eV against the free molecule in rev-vdW-DF2. So no clear barrier over the gas was seen, but the potential may hide one further in. The layer moved by up to 0.6 Å in that relaxation, so a point further in may lie higher.", "rates": {"about": "By transition-state theory, at kT/h over the highest in free energy of the top and the two sides, with no tunnelling, diffusion or count of equivalent paths. Where two fragments meet, a constant is per site, and is to be multiplied by both coverages. The adsorbate's atoms vibrate harmonically on a rigid slab, with imaginary modes and those under 50 cm⁻¹ raised to that, which understates the entropy of what is loosely bound. They leave out the layer's own vibrations and the entropy of its arrangements. The products apart have no energy here, so no rise to them is counted.", "°C": [200, 300, 400], "forward": {"rev-vdW-DF2_zero_point_change_to_the_top_eV": -0.11, "rev-vdW-DF2_prefactor_over_the_top_at_300_°C_per_s": "6.3e+13", "log10_rate_constant_per_s": {"rev-vdW-DF2": [5.0, 6.6, 7.7], "r²SCAN+rVV10": [4.4, 6.1, 7.4], "optB88-vdW": [4.1, 5.9, 7.1], "RPBE": [6.7, 8.0, 9.0], "range": [2.6, 2.1, 1.9], "range_without_RPBE": [0.9, 0.7, 0.6]}}, "from_the_gas": {"about": "Of an ideal gas that is trapped at every collision, and then either leaves or takes this step, on 15 sites a nm². It assumes a free way to where the path begins, which may be a ready hole in the layer, so the real chance may be orders of magnitude lower.", "collisions_per_site_and_s_at_10_Pa": [8600.0, 7800.0, 7200.0], "log10_chance_per_collision_if_the_way_in_is_free": {"rev-vdW-DF2": [0.0, 0.0, 0.0], "r²SCAN+rVV10": [0.0, 0.0, 0.0], "optB88-vdW": [0.0, 0.0, 0.0], "RPBE": [-10.5, -9.3, -8.4], "range": [10.5, 9.3, 8.4], "range_without_RPBE": [0.0, 0.0, 0.0]}}}, "in_rev-vdW-DF2": {"apart": {"AlH3(N(CH3)3)*": "Al to 2 Al and 2 Ni; H to 1 Ni (×2)"}, "along_the_path": {"before": {"eV_against_the_top_on_the_structures_mesh": -0.58, "parting_Al1–N6_Å": 2.13, "bonded": "Al to 2 Al and 2 Ni; H to 1 Ni (×2)"}, "top": {"eV_against_the_top_on_the_structures_mesh": 0.0, "parting_Al1–N6_Å": 3.42, "bonded": "Al to 2 Al and 2 Ni; H to 1 Ni (×2)"}, "after": {"eV_against_the_top_on_the_structures_mesh": -0.02, "parting_Al1–N6_Å": 4.04, "bonded": "Al to 2 Al and 2 Ni; H to 1 Ni (×2)"}}, "at_the_top": {"bonds_to_the_slab_Å": {"Al1–Ni(s)": [2.37, 2.4], "Al1–Al(s)": [2.67, 3.1], "H15–Ni(s)": [1.54], "H16–Ni(s)": [1.56]}, "own_bonds_Å": {"C2–N6": 1.46, "N6–C7": 1.46, "N6–C11": 1.46, "Al1–H15": 1.97, "Al1–H16": 1.86, "Al1–H17": 1.59}, "bader_charge_e": -0.02, "bader_charges_e": {"Al1": 1.62, "C2": 0.34, "N6": -0.96, "C7": 0.32, "C11": 0.33}, "work_function_eV": {"the_layer_alone": 3.62, "with_it": 3.59}, "wavenumbers_cm-1": "10i 62 63 74 90 114 133 184 258 283 285 289 297 323 384 395 419 424 505 669 823 841 1026 1029 1036 1081 1087 1168 1252 1257 1385 1388 1419 1424 1425 1428 1445 1449 1451 1609 1677 1856 2791 2798 2815 2948 2955 2977 2993 2998 3023", "to_the_nearest_spectators_Å": ["H10–H(l) 2.24", "Al1–H(l) 3.19"], "structure_Å": "Al1 0.00 0.00 1.68; C2 2.24 -0.05 4.87; H3 2.33 1.05 4.85; H4 1.18 -0.30 4.99; H5 2.80 -0.43 5.76; N6 2.74 -0.61 3.63; C7 4.14 -0.27 3.44; H8 4.78 -0.65 4.27; H9 4.52 -0.70 2.50; H10 4.26 0.82 3.38; C11 2.57 -2.06 3.60; H12 3.14 -2.56 4.42; H13 2.92 -2.45 2.64; H14 1.50 -2.31 3.72; H15 -1.91 -0.27 1.25; H16 0.98 1.55 1.36; H17 -0.29 0.03 3.25; Al(s) -1.37 1.89 -0.36; Al(s) 1.07 -1.53 -0.22; Ni(s) 1.00 1.14 -0.14; Ni(s) -1.40 -0.58 -0.17; H(l) 3.32 2.86 3.30; H(l) -2.28 2.23 1.84"}}, "notes": ["Some of the clean face's values are from a cell of another width.", "The clean face's top is no saddle."], "run_times": ["a search for a fragment's layers with the learned potential PET-MAD (268 atoms): 5,467 s on 16 vCPUs (AMD EPYC).", "anneals by molecular dynamics, and relaxations with a learned potential, and not DFT (164 atoms): 91 s on one shared H100.", "relaxations with a learned potential, and not DFT (164 atoms): 1 s on one shared H100.", "rev-vdW-DF2 relaxation of a slab in our DFT code, 4 runs (164 atoms): 470 to 652 s each on 16 vCPUs (AMD EPYC).", "rev-vdW-DF2 single point on a slab in our DFT code, with a search for lower electronic states, 4 runs (164 to 181 atoms): 64 to 855 s each on 16 vCPUs (AMD EPYC, Intel Xeon).", "a search for a fragment's poses with the learned potential PET-MAD (129 atoms): 1,494 s on 16 vCPUs (Intel Xeon).", "a search for a step's saddles with the learned potential PET-MAD, 2 runs (129 to 181 atoms): 1,323 to 2,480 s each on 16 vCPUs (AMD EPYC, Intel Xeon).", "a search for a fragment's poses among spectators with the learned potential PET-MAD (181 atoms): 1,877 s on 16 vCPUs (Intel Xeon).", "rev-vdW-DF2 search for a saddle and its ends in our DFT code, with the learned potential PET-MAD choosing the steps (181 atoms): 8,499 s on 16 vCPUs (Intel Xeon).", "r²SCAN+rVV10 single point on a slab in our DFT code, with a search for lower electronic states, 2 runs (164 to 181 atoms): 257 to 591 s each on 16 vCPUs (AMD EPYC, Intel Xeon).", "optB88-vdW single point on a slab in our DFT code, with a search for lower electronic states, 2 runs (164 to 181 atoms): 150 to 161 s each on 16 vCPUs (AMD EPYC, Intel Xeon).", "RPBE single point on a slab in our DFT code, with a search for lower electronic states, 2 runs (164 to 181 atoms): 72 to 100 s each on 16 vCPUs (AMD EPYC, Intel Xeon).", "rev-vdW-DF2 force constants of an adsorbate by finite differences in our DFT code, 3 runs (181 atoms): 1,021 to 1,673 s each on 16 vCPUs (AMD EPYC, Intel Xeon)."]}